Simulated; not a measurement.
{"formula": "SrZn2O3", "space_group": "Immm", "property": "point defect", "of": {"defect": "N on O's site", "site": ["O", "4j", 0.5, 0, 0.1986]}, "method": {"name": "r²SCAN supercell at one k-point, searched from several starting structures in PBEsol, relaxed in VASP, given its energies by single points in our DFT code, corrected for its size, and set against HSE06's band edges", "program": "VASP 6.6.1 for the supercells' structures, with our DFT code for their energies, our DFT code for the band edges and the permittivity, and pydefect 0.10.1 for the correction", "known_error": "Twenty-four acceptors' levels were 0.26 eV from measured ones on average, and mostly too deep; formation energies were 0.5 eV off for Schottky and Frenkel pairs, nearly all in halides, and a like calculation of neutral oxygen vacancies was 0.8 eV off. All those tests but the oxygen vacancies' had VASP's energies for the supercells, and not our DFT code's. The cells weren't relaxed again in our DFT code, which would usually change the energies only slightly. A capture's relaxation and emission peak are more sensitive to that."}, "notes": ["N₂ and O₂ are taken as no richer than at 1000 K and 1 bar, and all else is at 0 K.", "Each charge's spin was chosen at a k-point that splits degenerate levels, and in PBEsol unless another came close there, so a higher one may be the true one. Only the nearest neighbours are listed, so longer bonds may be left out. HSE06 often makes so wide a gap too narrow, by a few tenths of an eV or, in the widest, by over 2 eV, so levels may lie further from one edge or both than is given, and one just inside the true gap may be missed. The edges' error also passes into the formation energies of charged states, and of those with a shallow or localised carrier.", "The remaining notes are on the crystal's structure and ground state.", "The gap of an oxide of Zn, Cd, In or tetravalent Sn in r²SCAN is often half the real one."], "caution": "Some of these results are doubtful; see the notes after them.", "values": {"host_band_gap_eV": 2.98, "stable_charges": null, "transition_levels": [{"charges": "+3/+1", "above_valence_band_eV": null, "below_conduction_band_eV": null}, {"charges": "+1/0", "above_valence_band_eV": null, "below_conduction_band_eV": null}, {"charges": "0/-1", "above_valence_band_eV": null, "below_conduction_band_eV": null}], "formation_energy_with_fermi_level_at_valence_band_top_eV": {"+3": null, "+2": null, "+1": null, "0": 2.52, "-1": 3.78}, "formation_energy_with_fermi_level_in_mid_gap_eV": 2.29, "growth_for_these_energies": {"favours_the_defect": "most", "chemical_potentials_from_elements_at_0_K_eV": {"N": -1.03, "O": -3.25}, "in_equilibrium_with": ["the phases into which the crystal would decompose, in its place", "N₂ gas at 1000 K and 1 bar", "solid ZnO from the Materials Project", "solid SrZnO₂ from the Materials Project", "solid Sr₄Zn₅₁ from the Materials Project"]}, "unpaired_electrons": {"+3": null, "+1": null, "0": 1, "-1": 0}, "capture_of_a_carrier": {"charge_before": 0, "captures": "electron", "zero_phonon_line_eV": 1.72, "relaxation_energy_eV": 0.81, "mean_phonon_energy_meV": 51, "huang_rhys_factor": 16.0, "classical_barrier_to_nonradiative_capture_eV": 0.26, "emission_peak_if_radiative_eV": 0.91, "emission_width_at_300_K_eV": 0.55}}, "structure": {"cell": {"a": 3.322, "b": 4.261, "c": 10.433}, "sites": [["Sr", "2a", 0, 0, 0], ["Zn", "4i", 0, 0, 0.3119], ["O", "2c", 0.5, 0.5, 0], ["O", "4j", 0.5, 0, 0.1986]], "relaxed_in": "r²SCAN", "starting_structure": "a calculated one from the Open Quantum Materials Database"}, "ground_state": {"method": "r²SCAN", "program": "our DFT code", "energy_above_hull_meV_per_atom": 33, "magnetic_order": "none"}, "notes_on_the_results": {"notes": ["Charges from +3 to −1 were calculated, in a supercell of 54 atoms whose images lie 9.6 Å apart. There, at one mean-value k-point, away from Γ, VASP relaxed 19 defect structures with PBEsol, and then, with r²SCAN, the best at each charge that the defect held. A relaxation stops, often at its first step in the second functional, once it is predicted to gain under 4 meV more in the first or 8 meV in the second, and that gain is counted. One that runs out of steps may have up to 50 meV left. The size correction (after Kumagai and Oba) uses a static permittivity of 13 to 31 by axis. Of two sites it is on the one that is lowest at a charge of −1, by 0.59 eV in PBEsol. Its other charges were started only there, and on another site its levels may differ.", "Aligned by the mean electrostatic potential, HSE06's valence-band top lies 0.88 eV below r²SCAN's, and its conduction-band bottom 0.24 eV above r²SCAN's, whose gap is 1.87 eV with the supercell's settings. Unless it is said below, a deep level stays put while those edges move, so its depth changes by that edge's shift.", "The formation energies and levels are from single points in our DFT code with r²SCAN, at the same k-point, on the structures that VASP relaxed: the perfect cell's and the defect's at charges of +3, +2, +1, 0 and −1, and also as the trapped hole distorts it. The elements' energies are our DFT code's too, as the chemical potentials are. The structures, the spins, the orbitals that decide which states count and the relaxation that follows a capture are VASP's. So are r²SCAN's own gap and band edges above.", "At a charge of −1, it has 4 Zn at 1.97 to 2.05 Å and 2 Sr at 2.63 Å, where O had 4 Zn at 2.04 to 2.13 Å and 2 Sr at 2.66 Å. At a charge of 0, with one unpaired electron and 43% of the atoms' spin on one N, it has 4 Zn at 2.00 to 2.14 Å and 2 Sr at 2.70 Å, where O had 4 Zn at 2.04 to 2.13 Å and 2 Sr at 2.66 Å. At a charge of +1, with two unpaired electrons and 38% of the atoms' spin on one N, it has 4 Zn at 2.00 to 2.17 Å and 2 Sr at 2.73 to 2.77 Å, where O had 4 Zn at 2.04 to 2.13 Å and 2 Sr at 2.66 Å. At a charge of +3, with two unpaired electrons and 74% of the atoms' spin on one N and one O, it has 1 O at 1.30 Å, 2 Zn at 2.12 to 2.17 Å and 1 Sr at 2.71 Å, where O had 4 Zn at 2.04 to 2.13 Å and 2 Sr at 2.66 Å (of which 1 Sr is now 2.88 Å away and 2 Zn are now 2.41 to 2.75 Å away), and one O atom has moved 1.8 Å towards the defect's site.", "These energies put the crystal 33 meV per atom above its competing phases of other formulas, so it is taken as level with them, which narrows the chemical potentials' range or fixes them.", "At a charge of 0 the defect can capture an electron from the conduction-band bottom, which frees 1.72 eV. The atoms then move, by 1.7 amu^½ Å in mass-weighted distance, and give 0.81 eV to phonons, so the emission peaks at 0.91 eV. Of that relaxation, 0.40 eV is the correction for the cell's size, mostly for the ions' polarisation beyond it. The motion and its forces are only those within the cell. By the forces that set off that motion, the phonons' mean energy is 51 meV, and so the Huang–Rhys factor is 16. That makes the band 0.48 eV wide at half its height in the cold, and 0.55 eV at 300 K. The two states' parabolas cross 0.26 eV up, which is the classical barrier to capture without light. Any error in HSE06's gap passes into these energies. Stiff modes rule the phonons' mean energy, so the Huang–Rhys factor is a lower bound. In our tests in GaN, this method's emission peaks were 0.15 to 0.9 eV too low.", "With two or more holes, this defect may have a lower structure than the search found, since the atoms around it can then bond or move in more ways than were tried. So the values that this is likeliest to change aren't given, and the others are for the structures that were found."]}, "run_times": {"this_property": ["Our DFT code, r²SCAN single point, 8 runs: from 5 s (6 atoms, 144 k-points) to 76 s (54 atoms, 1 k-point, spin-polarised, charged cell) on 4 vCPUs, summing to 6.3 min.", "Our DFT code, HSE06 single point with band energies (6 atoms, 144 k-points, bands at 1 k-point): 15 s on 16 vCPUs (AMD EPYC).", "Our DFT code, r²SCAN single point with band energies, 2 runs (6 atoms, 243 k-points): 7 s (bands at 4 k-points) and 15 s (bands at 19 k-points) on 4 vCPUs.", "Our DFT code, r²SCAN DFPT Γ-point phonons, permittivity and Born charges with their ground state (6 atoms, 200 k-points, further k-points of its own for the field's response): 13 s on 16 vCPUs (AMD EPYC).", "pydefect, finite-size charge corrections, 31 runs: 2 to 3 s each on 4 vCPUs, summing to 81 s.", "Its runs, timed or not, include those on the perfect crystal, and any on an element, but not those behind its hull of competing phases."]}}